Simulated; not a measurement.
{"formula": "ScCoGe2", "space_group": "Pbam", "property": "electric field gradients and quadrupole couplings", "method": {"name": "r²SCAN", "program": "dft", "known_error": "In our tests on 74 crystals, none a known magnet or with a U, 83 quadrupole couplings lay typically 10% from the measured ones, but small ones can be far off, and in four salts with nearly degenerate d orbitals Fe's Mössbauer splittings were mostly 1.6 to 3 times too large."}, "notes": ["The gradients are for atoms at rest. Vzz is the tensor's principal value of largest size. A coupling is the size of eQVzz/h, for the isotope's tabulated quadrupole moment Q (Stone, IAEA, INDC(NDS)-0833, 2021). A site's number counts its element's sites in the structure's order.", "The remaining notes are on the crystal's structure and ground state.", "r²SCAN puts the magnetic metals Cr, Fe and Co too low in energy beside many of their compounds, so one that has been made can seem unstable, most of all where that element is among its competing phases.", "r²SCAN can give a metal moments that are too large, or that the real one lacks, and can choose the wrong order."], "caution": "Some of these results are doubtful; see the notes after them.", "structure": {"cell": {"a": 9.179, "b": 10.082, "c": 7.907}, "sites": [["Sc", "4g", 0.1652, 0.1794, 0], ["Sc", "8i", 0.1747, 0.4508, 0.2405], ["Co", "4e", 0, 0, 0.2477], ["Co", "8i", 0.0894, 0.7448, 0.2527], ["Ge", "4g", 0.0402, 0.6213, 0], ["Ge", "4g", 0.1249, 0.8988, 0], ["Ge", "4h", 0.0433, 0.6199, 0.5], ["Ge", "4h", 0.1236, 0.9072, 0.5], ["Ge", "8i", 0.1576, 0.1804, 0.3436]], "relaxed_in": "r²SCAN", "starting_structure": "a measured one from the Crystallography Open Database"}, "values": {"sites": {"Sc1": {"Vzz_1e21_V_per_m2": -0.86, "asymmetry": 0.26, "Vzz_axis": "towards a neighbouring Ge", "isotope": "45Sc", "quadrupole_coupling_size_MHz": 4.55, "highest_NQR_line_MHz": 0.969}, "Sc2": {"Vzz_1e21_V_per_m2": 0.43, "asymmetry": 0.27, "isotope": "45Sc", "quadrupole_coupling_size_MHz": 2.31, "highest_NQR_line_MHz": 0.491}, "Co1": {"Vzz_1e21_V_per_m2": -2.47, "asymmetry": 0.72, "isotope": "59Co", "quadrupole_coupling_size_MHz": 25.1, "highest_NQR_line_MHz": 5.08}, "Co2": {"Vzz_1e21_V_per_m2": -1.99, "asymmetry": 0.29, "isotope": "59Co", "quadrupole_coupling_size_MHz": 20.2, "highest_NQR_line_MHz": 4.3}, "Ge1": {"Vzz_1e21_V_per_m2": 12.1, "asymmetry": 0.01, "isotope": "73Ge", "quadrupole_coupling_size_MHz": 57.5, "highest_NQR_line_MHz": 9.58}, "Ge2": {"Vzz_1e21_V_per_m2": 7.17, "asymmetry": 0.26, "isotope": "73Ge", "quadrupole_coupling_size_MHz": 34.0, "highest_NQR_line_MHz": 5.64}, "Ge3": {"Vzz_1e21_V_per_m2": -15.5, "asymmetry": 0.58, "isotope": "73Ge", "quadrupole_coupling_size_MHz": 73.4, "highest_NQR_line_MHz": 11.9}, "Ge4": {"Vzz_1e21_V_per_m2": -11.9, "asymmetry": 0.78, "isotope": "73Ge", "quadrupole_coupling_size_MHz": 56.2, "highest_NQR_line_MHz": 8.89}, "Ge5": {"Vzz_1e21_V_per_m2": -5.12, "asymmetry": 0.93, "isotope": "73Ge", "quadrupole_coupling_size_MHz": 24.3, "highest_NQR_line_MHz": 3.74}}}, "ground_state": {"method": "r²SCAN", "program": "dft", "energy_above_hull_meV_per_atom": 6, "magnetic_order": "ferrimagnetic", "kind_of_order_is_decided_in_this_method": false}, "notes_on_the_results": {"notes": ["At Co1, Co2, Ge1, Ge2, Ge3, Ge4 and Ge5, a coarser mesh of k-points may change the gradient by up to a quarter, or by 0.04 × 10²¹ V/m² where it is small.", "The gradients are those of the magnetic state, whose order, uneven filling of the orbitals or slight distortion can give a site a gradient or an asymmetry that the structure's symmetry forbids. Where it makes a site's atoms differ, the largest is given. Vzz runs from +0.41 to +0.43 at Sc2, from −1.99 to +1.73 at Co2 and from −5.12 to −4.89 at Ge5. An NQR line leaves out the hyperfine field of that order, which would split it.", "Where the asymmetry is near 1, Vzz's sign and axis say little.", "The remaining notes are on the crystal's structure and ground state.", "In its magnetic order, a distortion shifts atoms by up to 0.01 Å, which is averaged out in the structure that is given."]}, "run_times": {"this_property": ["r²SCAN single point with electric field gradients, 2 runs (48 atoms, spin-polarised): 8.4 min (72 k-points) and 35 min (144 k-points) on 16 vCPUs (AMD EPYC)."]}}